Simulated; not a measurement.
{"material": "amorphous Hf₅₉Si₂₃Y₁₈ oxynitride with 24% N", "nominal_atomic_percent": {"Hf": 21.81, "N": 15.13, "O": 47.91, "Si": 8.5, "Y": 6.65}, "how_its_cells_were_made": "The learned potential PET-MAD-S 1.6 cooled 6 melts of about 100 atoms (starting temperature 4300 to 4500 K) at 96 to 99 K/ps, with its pressure corrected to DFT's, to 45% of their starting temperature, and then to 300 K in a few ps. VASP, in r²SCAN+rVV10 without spin, then relaxed each glass's atoms and volume at 0 K. Springs kept the hot anions from pairing. So fast a quench leaves more disorder than a real glass has, and the composition may really crystallise or unmix.", "cell": "Number 3 of 6. One cell's values scatter about the glass's.", "atoms_in_the_cell": {"Hf": 23, "N": 16, "O": 49, "Si": 9, "Y": 6}, "structure": {"method": "A learned potential's quench, last relaxed in r²SCAN+rVV10 by our DFT code.", "cubic_cell_side_angstrom": 11.04, "positions_angstrom": {"Hf": [[10.28, 6.87, 8.86], [10.72, 9.9, 3.74], [1.3, 4.7, 6.04], [2.69, 10.37, 1.95], [9.89, 1.74, 6.57], [3.23, 6.29, 8.13], [7.63, 4.06, 8.83], [9.15, 1.32, 9.54], [10.04, 7.04, 5.61], [2.38, 8.29, 5.24], [11.03, 1.51, 1.46], [7.44, 10.72, 5.46], [7.09, 7.0, 6.24], [4.31, 1.84, 7.44], [4.88, 9.05, 7.59], [3.84, 7.05, 2.17], [3.93, 2.04, 1.43], [4.77, 4.75, 0.18], [8.22, 9.17, 8.31], [2.05, 3.65, 9.79], [4.24, 10.95, 4.74], [8.44, 7.68, 2.78], [10.48, 9.22, 0.34]], "N": [[2.17, 7.36, 3.4], [8.02, 0.21, 7.84], [5.06, 6.55, 7.03], [5.54, 2.82, 0.43], [4.32, 9.13, 1.73], [0.34, 8.68, 5.59], [7.03, 0.6, 10.39], [8.69, 7.36, 7.38], [10.86, 7.28, 10.98], [8.21, 6.8, 4.63], [5.1, 11.02, 8.34], [8.31, 2.94, 10.61], [1.82, 9.89, 7.72], [3.65, 8.23, 9.02], [4.1, 9.24, 5.76], [2.57, 3.87, 4.63]], "O": [[3.02, 3.58, 0.56], [4.43, 3.83, 7.19], [1.41, 9.47, 10.32], [2.39, 6.53, 6.23], [10.2, 0.26, 10.94], [2.18, 10.32, 4.05], [6.14, 10.09, 3.86], [10.29, 9.33, 8.02], [9.43, 9.34, 2.04], [2.88, 2.04, 8.78], [11.0, 0.1, 5.93], [0.2, 2.94, 5.82], [4.14, 0.48, 2.81], [10.73, 0.8, 3.38], [10.22, 3.13, 1.93], [5.41, 7.55, 3.5], [4.73, 2.78, 3.27], [0.79, 2.25, 10.65], [6.43, 8.67, 9.29], [9.07, 2.88, 8.02], [0.56, 5.66, 1.9], [6.34, 5.11, 9.93], [0.21, 5.65, 4.54], [0.67, 4.99, 10.47], [5.31, 6.6, 0.73], [6.99, 4.84, 6.89], [1.9, 1.5, 2.16], [8.37, 6.22, 1.47], [8.39, 1.48, 5.19], [3.2, 1.22, 5.89], [3.46, 0.33, 0.24], [8.87, 9.67, 4.6], [10.49, 7.61, 3.36], [8.92, 5.53, 9.57], [0.74, 9.93, 1.82], [10.74, 5.85, 7.08], [10.76, 1.05, 8.31], [8.92, 8.52, 10.07], [1.32, 7.27, 8.68], [3.65, 5.01, 9.61], [6.8, 9.07, 6.61], [1.88, 4.55, 7.95], [7.39, 1.79, 2.02], [2.59, 6.67, 0.57], [4.14, 5.08, 2.55], [5.35, 4.58, 4.89], [6.95, 8.69, 1.67], [6.28, 2.35, 8.32], [5.81, 1.06, 5.47]], "Si": [[2.03, 8.73, 8.97], [6.58, 0.76, 8.71], [5.37, 4.94, 6.53], [5.72, 8.95, 2.73], [0.71, 6.53, 3.26], [4.04, 4.14, 3.89], [0.35, 9.82, 6.89], [7.05, 2.05, 0.43], [1.06, 6.28, 0.41]], "Y": [[5.2, 9.97, 10.69], [9.68, 4.66, 0.59], [6.82, 2.52, 3.92], [1.53, 1.74, 4.45], [7.18, 7.01, 10.74], [1.47, 0.49, 9.45]]}}, "density": {"method": "The volume that VASP's r²SCAN+rVV10 gave after the learned potential's quench.", "known_error": "It was 4% from the measured density (root mean square) in 45 oxide glasses and dense films.", "g_per_cm3": 7.28}, "thermal_conductivity": {"method": "Calculated by the harmonic theory of Allen and Feldman, in r²SCAN+rVV10 without spin, by our plane-wave PAW DFT code. That relaxed the cell's atoms again at its volume, to 0.003 eV/Å, and found its force constants by perturbation theory, at 500 eV and Γ. They were interpolated to 4×4×4 wavevectors, with the long-ranged forces of the Born charges. A mode's diffusivity sums its couplings to the others by the heat flux, and we gave that sum's delta function a Gaussian's standard deviation of 1.2 meV, which is four spacings of the lower half of the modes. The modes have Bose–Einstein statistics, and the structure is frozen at every temperature. Anharmonicity, the long free paths of sound waves, any electrons' heat and a film's interfaces are left out.", "known_error": "It usually reads low, and it failed its check on films. For about 55 bulk oxide glasses at room temperature, it gave a median 0.8 of the measured value, and 0.65 to 1.1 for eight in ten. About a quarter of those were measured as diffusivities, which we multiplied by our own heat capacities. For 19 oxide and nitride films the median was 0.8 too, but that range was 0.5 to 1.6, and it predicted the changes between one laboratory's films no better than assuming none. In–Zn and In–Ga–Zn oxides read 0.45 to 0.75, and no oxide of Hf or Zr could be checked. Other temperatures are nearly unchecked, and the cold values can be much lower still, as Si₃N₄'s was at 100 K.", "at_300_k_w_per_m_k": 0.711, "along_x_y_and_z_at_300_k_w_per_m_k": [0.704, 0.7, 0.729], "by_temperature_w_per_m_k": {"100 K": 0.361, "150 K": 0.488, "200 K": 0.585, "250 K": 0.658, "300 K": 0.711, "400 K": 0.78, "500 K": 0.82, "600 K": 0.844}}, "dielectric_response": {"method": "Perturbation theory in r²SCAN+rVV10 by our DFT code, on a shifted 2×2×2 mesh, with the ions' part from the harmonic modes at Γ. One soft mode can dominate that part in a cell.", "known_error": "These weren't themselves checked against measurements. In 356 oxide cells both constants were a median 2% above those of a method in VASP, whose static constant erred by about 25% against measured oxides. That one was 1.6 to 1.8 times too high for five of nine films with much La or Zr, and only 0.4 to 0.6 of the four highest measured constants, those of Nb₂O₅, SrTa₂O₆, LaLuO₃ and a bismuth borate.", "electronic_dielectric_constant": 4.33, "static_dielectric_constant": 17.6, "mean_born_charges_e": {"Hf": 4.8, "N": -2.78, "O": -2.42, "Si": 3.23, "Y": 3.91}}, "run_times": ["r²SCAN+rVV10 relaxation, perturbation theory with a field and Allen–Feldman sums in our DFT code (103 atoms): 737 s on 16 vCPUs (AMD EPYC)."]}